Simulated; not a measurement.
{"formula": "BiRhS", "space_group": "P2_13", "property": "lattice thermal conductivity", "of": {"temperature_K": 600}, "method": {"name": "the phonons' Boltzmann equation with three-phonon, four-phonon and isotope scattering, and wave-like tunnelling between branches, on forces from r²SCAN", "program": "The DFT code, phono3py 4.13 and FourPhonon 1.3, with our own scripts for the force constants", "known_error": "In our test of r²SCAN near 300 K on 44 crystals that are bonded in three dimensions, it lay typically 13% above single crystals' measured values and 50% above polycrystals', and one in ten was off by a factor of 2."}, "notes": ["The crystal is taken as perfectly ordered, and any mixing of its elements on one kind of site, as in a solid solution, would usually lower the conductivity, and greatly if their masses differ widely.", "The conductivity is a mean over directions, for the perfect lattice as it is at 0 K, whether or not that survives to this temperature.", "The force constants were fitted to the forces in 90 randomly displaced supercells, with Born charges found by perturbation theory with r²SCAN.", "The strongest bonds set the cubic forces' share, which says little of a loosely held atom.", "The carriers' medians are weighted by the heat that each mode carries, and that of the free path needn't be the product of the other two. These medians follow whichever modes still carry the heat, so more scattering can raise them.", "Branches are counted from the lowest at each wavevector.", "The phonons' mesh has 729 wavevectors, and a listed mode's share of the heat is that of all its equivalent wavevectors together. The modes nearest Γ also stand for the longer waves that the mesh misses, so their shares, and those of the lowest frequencies, depend on the mesh.", "Tunnelling between branches is in the conductivity, and is left out of the shares of the heat and of the medians.", "The grains' walls are taken to scatter every phonon.", "Wavevectors q are in the reciprocal axes of the conventional cell.", "The vibrations are calculated without spin–orbit coupling, which can shift them with such heavy atoms.", "The remaining notes are on the crystal's structure and ground state.", "Without spin–orbit coupling, the gap in r²SCAN of a compound of Pb, Bi or Po can be far wider than the real one, as it is in PbTe and Bi₂Te₃.", "With spin–orbit coupling a gap in r²SCAN is usually too narrow, so it needn't be nearer the real one than the gap without."], "structure": {"cell": {"a": 6.183}, "sites": [["Bi", "4a", 0.3723, 0.3723, 0.3723], ["Rh", "4a", 0.0205, 0.0205, 0.0205], ["S", "4a", 0.6185, 0.6185, 0.6185]], "relaxed_in": "r²SCAN", "starting_structure": "a calculated one from the Materials Project"}, "values": {"conductivity_W_per_m_K": 10, "isotopically_pure_conductivity_W_per_m_K": 10, "conductivity_in_100_nm_grains_W_per_m_K": 4.3, "frequency_below_which_heat_is_carried_in_100_nm_grains_cm-1": {"50%": 55, "90%": 79}, "percent_of_heat_by_the_lowest_three_branches_in_100_nm_grains": 87, "lattice_thermal_diffusivity_mm2_per_s": 5.0, "isochoric_heat_capacity_MJ_per_m3_K": 2.06, "heat_carriers": {"median_free_path_nm": 170, "median_speed_km_per_s": 2.3, "median_lifetime_ps": 66, "percent_of_heat_capacity_that_carries_half_the_heat": 1.2}, "frequency_below_which_heat_is_carried_cm-1": {"50%": 48, "90%": 67}, "percent_of_heat_by_frequency_cm-1": {"0 to 30": 13, "30 to 40": 15, "40 to 50": 25, "50 to 60": 28, "60 to 70": 11, "70 to 80": 3, "over 80": 4}, "percent_of_heat_by_branch": {"1": 36, "2": 31, "3": 27, "4": 2, "5": 1, "6": 0, "7 to 36": 3}, "modes_that_carry_the_most_heat": [{"branch": 3, "at": "q = (1/9, 1/9, 0)", "equivalent_wavevectors": 12, "frequency_cm-1": 38, "speed_km_per_s": 4.3, "lifetime_ps": 79, "percent_of_heat": 6.4}, {"branch": 3, "at": "q = (1/9, 1/9, 1/9)", "equivalent_wavevectors": 8, "frequency_cm-1": 45, "speed_km_per_s": 4.1, "lifetime_ps": 110, "percent_of_heat": 5.0}, {"branch": 3, "at": "q = (1/9, 0, 0)", "equivalent_wavevectors": 6, "frequency_cm-1": 29, "speed_km_per_s": 4.7, "lifetime_ps": 86, "percent_of_heat": 4.9}, {"branch": 2, "at": "q = (1/3, 1/9, 1/9)", "equivalent_wavevectors": 24, "frequency_cm-1": 49, "speed_km_per_s": 2.2, "lifetime_ps": 82, "percent_of_heat": 2.6}, {"branch": 1, "at": "q = (1/3, 1/9, 1/9)", "equivalent_wavevectors": 24, "frequency_cm-1": 47, "speed_km_per_s": 2.1, "lifetime_ps": 86, "percent_of_heat": 2.6}, {"branch": 1, "at": "q = (2/9, 2/9, 1/9)", "equivalent_wavevectors": 24, "frequency_cm-1": 44, "speed_km_per_s": 2.3, "lifetime_ps": 74, "percent_of_heat": 2.5}, {"branch": 2, "at": "q = (2/9, 2/9, 1/9)", "equivalent_wavevectors": 24, "frequency_cm-1": 48, "speed_km_per_s": 2.3, "lifetime_ps": 77, "percent_of_heat": 2.5}, {"branch": 3, "at": "q = (2/9, 1/9, 0)", "equivalent_wavevectors": 12, "frequency_cm-1": 59, "speed_km_per_s": 3.6, "lifetime_ps": 53, "percent_of_heat": 2.4}], "heat_capacity_weighted_anharmonic_linewidth_percent_of_frequency": 1.3, "cubic_forces_at_classical_thermal_displacements_percent_of_harmonic": 20, "four_phonon_percent_of_heat_carrying_phonons_scattering": 9, "tunnelling_percent_of_conductivity": 1}, "ground_state": {"method": "r²SCAN", "program": "dft", "energy_above_hull_meV_per_atom": 0, "magnetic_order": "none"}, "notes_on_the_results": {"notes": ["The conductivity would be 11% higher without four-phonon scattering, and 2% lower in the relaxation-time approximation.", "Our own correction for the longest sound waves, which phono3py's mesh samples poorly, gives 9% of the conductivity.", "By the fitted force constants, the lowest optical mode at Γ is 81 cm⁻¹, with 90% of its kinetic energy on Bi; and the lowest mode of the waves that double the cell, at X, is 59 cm⁻¹, moving the atoms mostly across the wavevector, with 70% of its kinetic energy on Bi and 24% on Rh.", "A separate calculation of its harmonic spectrum, by frozen waves, found no imaginary mode at its own wavevectors."]}, "run_times": {"this_property": ["Drawing of randomly displaced supercells: 1 s on 4 vCPUs (Intel Xeon).", "r²SCAN single point, 82 runs: from 8 s (48 atoms, 6 k-points) to 40 s (60 atoms, 18 k-points) on 16 vCPUs (AMD EPYC), summing to 23 min.", "r²SCAN single point, 12 runs (36 atoms): from 25 s (2×2×2 k-mesh) to 38 s (9 k-points) on 4 vCPUs (AMD EPYC), summing to 6.3 min.", "r²SCAN DFPT permittivity and Born charges with their ground state (12 atoms, 5×5×5 k-mesh, further k-points of its own for the field's response): 20 s on 16 vCPUs (AMD EPYC).", "phono3py and FourPhonon, phonon Boltzmann transport with three-phonon scattering and randomly sampled four-phonon processes, after a fit of force constants to given forces (12 atoms, 729 three-phonon q-points): 93 s on 16 vCPUs (Intel Xeon).", "Together these used 7.0 vCPU-hours."]}}